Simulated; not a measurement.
{"formula": "IrTe3", "space_group": "P2_1/c", "property": "Mössbauer parameters", "of": {"nucleus": "193Ir"}, "method": {"name": "r²SCAN+rVV10", "program": "dft", "known_error": "These runs use's own PAW data, which differ from the ground state's."}, "notes": ["Spin–orbit coupling is left out, which can move the gradients at and beside Ir and Te. In our tests it moved some heavy elements' by next to nothing, and Bi's in Bi₂Se₃ by over half."], "caution": "The crystal's structure or ground state is in some doubt; see the notes after the results.", "values": {"sites": {"Ir1": {"isomer_shift_mm_per_s": -0.5, "quadrupole_splitting_mm_per_s": -0.57, "Vzz_1e21_V_per_m2": -3.61, "asymmetry": 0.31, "Vzz_axis": "at 46° to its shortest bond (to Te)"}, "Ir2": {"isomer_shift_mm_per_s": -0.54, "quadrupole_splitting_mm_per_s": -0.62, "Vzz_1e21_V_per_m2": -3.74, "asymmetry": 0.65, "Vzz_axis": "at 35° to its shortest bond (to Te)"}}, "mean_isomer_shift_mm_per_s": -0.52}, "structure": {"cell": {"a": 7.709, "b": 11.578, "c": 11.471, "beta": 119.13}, "sites": [["Ir", "4e", -0.0012, 0.0003, 0.3181], ["Ir", "4e", 0.0519, 0.7105, 0.5169], ["Te", "4e", 0.1889, 0.1041, 0.5614], ["Te", "4e", 0.1925, 0.1188, 0.903], ["Te", "4e", 0.1916, 0.1188, 0.2233], ["Te", "4e", 0.2575, 0.6713, 0.2404], ["Te", "4e", 0.2587, 0.6681, 0.93], ["Te", "4e", 0.3248, 0.5546, 0.6065]], "relaxed_in": "r²SCAN+rVV10", "starting_structure": "a guess, made by putting other elements into another crystal's structure, and relaxing or resizing it with learned potentials"}, "ground_state": {"method": "r²SCAN+rVV10", "program": "dft", "energy_above_hull_meV_per_atom": 0, "magnetic_order": "none"}, "notes_on_the_results": {"notes": ["The parameters are for atoms at rest. Velocities are for the γ ray of 73 keV. The splitting has the sign of eQVzz, for the ground level's tabulated quadrupole moment Q of +751 mb (Stone, IAEA, INDC(NDS)-0833, 2021). A site's number counts its element's sites in the structure's order.", "By Löwdin's projections in the DFT code, Ir1's d orbitals hold 8.10 electrons, and dxy + dx²−y² − (dxz + dyz)/2 − dz² is −0.11, with z along the axis of Vzz; Ir2's d orbitals hold 8.10 electrons, and dxy + dx²−y² − (dxz + dyz)/2 − dz² is −0.01, with z along the axis of Vzz. These counts move charge from anions to cations, so they compare only between sites with like neighbours, and to about 0.03 electron. A positive imbalance makes Vzz more positive, but uneven p orbitals, which aren't counted, often outweigh it.", "The isomer shift is against Ir metal, from the density at the nucleus by a straight line that is fitted to the measured shifts of 7 sites. So few sites make the known error itself unsure, and five of them are complex ions, which we calculated in salts of our own choice.", "The remaining notes are on the crystal's structure and ground state.", "The ground state's band edges weren't searched for again with spin–orbit coupling, so its gap with that may be too wide.", "In r²SCAN+rVV10, a gap as narrow as this crystal's is often half the real one, or less."]}, "run_times": {"this_property": ["r²SCAN+rVV10 single point with electric field gradients (32 atoms, 48 k-points): 91 s on 4 vCPUs (Intel Xeon).", "r²SCAN+rVV10 single point (32 atoms, 48 k-points): 50 s on 16 vCPUs (AMD EPYC).", "Together these used 19 vCPU-minutes."]}}